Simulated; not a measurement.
{"formula": "Rb3Au3Sb2", "space_group": "R-3m", "property": "lattice thermal conductivity", "of": {"temperature_K": 600}, "method": {"name": "the phonons' Boltzmann equation with three-phonon, four-phonon and isotope scattering, and wave-like tunnelling between branches, on forces from r²SCAN+rVV10", "program": "The DFT code, phono3py 4.13 and FourPhonon 1.3, with our own scripts for the force constants", "known_error": "In our tests near 300 K, some in PBEsol, crystals that were too anharmonic for this method or had imaginary modes came out at 0.3 to 4 times the measured value."}, "notes": ["Wavevectors q are in the reciprocal axes of the conventional cell.", "The values leave out spin–orbit coupling.", "The remaining notes are on the crystal's structure and ground state.", "The gap in r²SCAN+rVV10 is typically 20 to 30% too narrow, by our tests."], "caution": "Some of these results are doubtful; see the notes after them.", "structure": {"cell": {"a": 6.406, "c": 21.78}, "sites": [["Rb", "3a", 0, 0, 0], ["Rb", "6c", 0, 0, 0.4198], ["Au", "9d", 0.5, 0, 0.5], ["Sb", "6c", 0, 0, 0.255]], "relaxed_in": "r²SCAN+rVV10", "starting_structure": "a measured one from the Crystallography Open Database"}, "values": {"conductivity_W_per_m_K": null}, "ground_state": {"method": "r²SCAN+rVV10", "program": "dft", "energy_above_hull_meV_per_atom": 0, "magnetic_order": "none"}, "notes_on_the_results": {"notes": ["The conductivity isn't settled, since in displacements as large as thermal motion's at 600 K the cubic forces are 38.1% of the harmonic ones, and we trust force constants of the lattice at rest only up to 30%. The fitted force constants give no imaginary phonon.", "Its phonons' widths are on average 46.2% of their frequencies, counting none as over 100%, where we trust this perturbation theory only up to 8%. Without four-phonon scattering, whose calculated rates are unsure once they are so high, the mean width would be 15.4%. The solution itself came to 0.15 W/(m K), as a mean over directions. That and the figures below may be far off, and count as no values. In our tests, crystals that were too anharmonic mostly came out at 0.4 to 0.9 times their measured conductivities, but CuI at 4 times. The force constants were fitted to the forces in 108 randomly displaced supercells, with Born charges found by perturbation theory with r²SCAN.", "By direction, the solution came to 0.13 W/(m K) in the plane of a and b, and 0.19 along c.", "The heat capacity is 1.28 MJ/(m³ K). In displacements as large as classical thermal motion's, the cubic forces are 38% of the harmonic ones. The strongest bonds set that figure, which says little of a loosely held atom. Over all the modes, most of which carry little heat, the phonons' widths are on average 46.2% of their frequencies, and would be 15.4% without four-phonon scattering. Four-phonon collisions make 49% of the scattering of those that carry the heat.", "Half of the heat is carried by phonons below 15 cm⁻¹, and nine tenths below 145, in a spectrum that reaches 195 and whose widest gap runs from 102 to 120. Half is carried by free paths of over 1.0 nm, in modes that hold 0.47% of the heat capacity. Half is carried by phonons that are faster than 1.0 km/s, and half by those that live longer than 0.70 ps. These medians follow whichever modes still carry the heat, so more scattering can raise them.", "By frequency, in steps of 20 cm⁻¹ from zero, the shares of the heat are 57, 6, 9, 5, 6, 0, 4, 5 and 5%, with 2% above 180. By branch, counted from the lowest at each wavevector, the first 6 carry 26, 25, 7, 1, 1 and 2%, and the other 18 together 38%.", "These are the 8 modes with the largest shares of the heat on this mesh of 1,521 wavevectors, each with its number of equivalent wavevectors, its frequency, speed and lifetime, and their joint share: branch 2 at q = (1/13, 0, 0), ×6, 6 cm⁻¹, 1.4 km/s, 14 ps, 9.1%; branch 1 at q = (1/13, 0, 0), ×6, 5 cm⁻¹, 1.3 km/s, 14 ps, 8.9%; branch 1 at q = (0, 0, 1/3), ×2, 6 cm⁻¹, 1.2 km/s, 18 ps, 3.7%; branch 2 at q = (0, 0, 1/3), ×2, 6 cm⁻¹, 1.2 km/s, 18 ps, 3.7%; branch 2 at q = (1/13, 0, 1/3), ×6, 10 cm⁻¹, 1.4 km/s, 5.6 ps, 3.5%; branch 2 at q = (0, 1/13, 1/3), ×6, 9 cm⁻¹, 1.4 km/s, 4.3 ps, 2.8%; branch 3 at q = (1/13, 0, 0), ×6, 10 cm⁻¹, 2.2 km/s, 1.4 ps, 2.5%; branch 1 at q = (1/13, 0, 1/3), ×6, 8 cm⁻¹, 1.3 km/s, 4.2 ps, 2.5%. The modes nearest Γ also stand for the longer waves that the mesh misses, so their shares, and those of the lowest frequencies, depend on the mesh. The four-phonon rates are sampled at random, so the lifetime and share of a mode that is scattered mostly that way can be far off.", "It would be 46% higher without four-phonon scattering, the same with one isotope of each element, and the same by relaxation times. Tunnelling between modes gives 81% of it, or 0.12 W/(m K), which is left out of the shares of the heat above. Our own correction for the longest sound waves, which phono3py's mesh samples poorly, gives 3% of the conductivity. In grains of 100 nm, whose walls scatter every phonon, it is 0.15 W/(m K), or 100% as much. That includes 0.12 W/(m K) of tunnelling, which was calculated again with the walls' scattering added to the modes' widths. Of the heat in those grains, tunnelling aside, half is carried below 16 cm⁻¹ and nine tenths below 145, and the lowest three branches carry 55%. With tunnelling, the conductivity within such a grain is 0.13 W/(m K) along a, 0.13 along b and 0.19 along c. Tunnelling isn't calculated again for the mean values without four-phonon scattering and with one isotope of each element, but is held at 0.12 W/(m K).", "By the fitted force constants, the lowest optical mode at Γ is 28 cm⁻¹, with 98% of its kinetic energy on Au; and the lowest mode of the waves that double the cell, at q = (0, 1/2, 1), is 15 cm⁻¹, moving the atoms mostly perpendicular to c, with 78% of its kinetic energy on Au and 16% on Sb. Under 40 cm⁻¹ the fit can be off by tens of cm⁻¹, and can hide a weak instability. A mode can be low because its atoms are heavy, so these shares needn't show which atom is held most loosely.", "At 600 K its phonons are strongly damped. Heat then also shifts their frequencies, which is left out, and can change the value by a third or more.", "A separate calculation of its harmonic spectrum, by frozen waves, found no imaginary mode at its own wavevectors."]}, "run_times": {"this_property": ["Drawing of randomly displaced supercells: 1 s on 4 vCPUs (Intel Xeon).", "r²SCAN+rVV10 single point, 100 runs: from 9 s (40 atoms, 4 k-points) to 28 s (40 atoms, 12 k-points) on 16 vCPUs (AMD EPYC), summing to 25 min.", "r²SCAN+rVV10 single point, 12 runs (24 atoms): from 22 s to 29 s (both of those: 2×2×2 k-mesh) on 4 vCPUs (AMD EPYC), summing to 5.0 min.", "r²SCAN DFPT permittivity and Born charges with their ground state (8 atoms, 108 k-points, 256-point k-mesh for the density and further k-points of its own for the field's response): 46 s on 16 vCPUs (AMD EPYC).", "phono3py and FourPhonon, phonon Boltzmann transport with three-phonon scattering and randomly sampled four-phonon processes, after a fit of force constants to given forces (8 atoms, 1,521 three-phonon q-points): 2.8 min on 16 vCPUs (Intel Xeon).", "Together these used 7.8 vCPU-hours."]}}